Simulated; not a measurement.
{"formula": "Y1.25Ca0.75Ru2O7", "space_group": "Fd-3m", "property": "random alloy", "of": {"alloy": "(Y1-xCax)2Ru2O7", "x": 0.375}, "method": {"name": "r²SCAN on a special quasirandom cell of 88 atoms, at 0 K and without the entropy of mixing", "program": "The DFT code, and icet 4.0 for the arrangement", "known_error": "We have no test on such alloys, and in our tests on eight alloys of two metals, the mixing energy missed the measured or fitted one by 17 meV per atom on average, and by 48 in Cu–Au."}, "notes": ["In our tests two codes' mixing energies differed by up to 1.3 meV per atom, which here would be 0.03 eV in the interaction parameter.", "In our tests on metals, r²SCAN made strong magnets' moments 14% too large on average, and gave moments to many that have no magnetic order, which can also shift a mixing energy.", "Without a U, r²SCAN's gap in a compound with moments on an open d shell can be several times too narrow, or missing.", "Spin–orbit coupling is left out, though it is strong on Ru, and can change or remove the moments, and with them the order and any gap.", "The distances are means over each shared site's 8 nearest atoms.", "The formation energy is relative to fcc Ca, hcp Y (ferromagnetic in r²SCAN, unlike the real metal; the moments lower that metal by about 40 meV per Y atom), hcp Ru and O₂ molecules."], "values": {"mixing_energy_meV_per_atom": -23.0, "interaction_parameter_eV_per_shared_site": -0.54, "formation_energy_eV_per_atom": -2.299, "net_spin_moment_μB_per_atom": null, "mean_sizes_of_spin_moments_in_atomic_spheres_μB": {"Ru": 1.26}, "density_g_per_cm3": 5.76, "volume_Å3_per_atom": 11.94, "volume_above_vegards_law_percent": 0.0, "mean_nearest_neighbour_distances_Å": {"Y–O": 2.4, "Ca–O": 2.47}}, "structure": {"origin_choice": 2, "cell": {"a": 10.165}, "sites": [[{"Y": 0.625, "Ca": 0.375}, "16c", 0, 0, 0], ["Ru", "16d", 0.5, 0.5, 0.5], ["O", "8a", 0.125, 0.125, 0.125], ["O", "48f", 0.421, 0.125, 0.125]], "relaxed_in": "r²SCAN", "starting_structure": "one between the relaxed Y2Ru2O7 and Ca2Ru2O7, both begun in the structure of Y2Ru2O7, which is a calculated one from the Materials Project"}, "ground_state": {"method": "r²SCAN", "program": "dft", "energy_above_hull_meV_per_atom": 0}, "notes_on_the_results": {"notes": ["The cell has no gap in r²SCAN, so HSE06 wasn't run.", "Among measured and predicted phases the hull is of Y2Ru2O7 (Fd-3m) and Ca2Ru2O7 (Ima2), and lies 3 meV per atom below the end members in this structure, from which the mixing energy is taken. The alloy lies below that hull.", "The mixing energy takes the end members on the cell's own k-points, and would be −23.0 meV per atom with them on their usual meshes. In our tests on small cells of metals, the k-points left errors of up to 4 meV per atom in the mixing energy.", "The cell's spins were started in the antiferromagnetic order that was found for Y2Ru2O7. No other start was tried, so a lower state may exist, and a real alloy's spins may be disordered. The mixing energy is taken from each end member's own lowest state, which for Ca2Ru2O7 is antiferromagnetic.", "The structure is the supercell's average, in Y2Ru2O7's symmetry, and the atoms lie up to 0.13 Å from its sites. A learned potential took the relaxation's first steps, and DFT finished it.", "The cell's net moment of 0.01 μB per atom doesn't count as a value, since it may depend on this one arrangement, and on how its spins were started."]}, "run_times": {"this_property": ["r²SCAN single point, 4 runs (22 atoms): from 7 s (5×5×5 k-mesh, light settings) to 12 s (128 k-points, spin-polarised, light settings) on 4 vCPUs (AMD EPYC), summing to 41 s.", "r²SCAN single point, 10 runs (spin-polarised): from 8 s (22 atoms, 5×5×5 k-mesh, light settings) to 45 s (44 atoms, 245 k-points) on 16 vCPUs (AMD EPYC), summing to 3.9 min.", "r²SCAN relaxation, 3 runs (spin-polarised): from 15 s (22 atoms, 6×6×6 k-mesh, 5 steps) to 91 s (44 atoms, 72 k-points, 6 steps) on 16 vCPUs (AMD EPYC), summing to 2.3 min.", "r²SCAN single point with band energies, 2 runs (44 atoms, 72 k-points, spin-polarised): 43 s (bands at 8 k-points) and 76 s (bands at 48 k-points) on 16 vCPUs (AMD EPYC).", "The learned potential PET-MAD, first guess at the structure, which DFT may not use (22 atoms): 11 s on 4 vCPUs (Intel Xeon).", "r²SCAN single point, 5 runs (22 atoms): from 9 s (5×5×5 k-mesh, light settings) to 17 s (5×5×5 k-mesh, spin-polarised, light settings) on 4 vCPUs (AMD EPYC), summing to 63 s.", "r²SCAN single point, 13 runs (spin-polarised): from 9 s (22 atoms, 5×5×5 k-mesh, light settings) to 11 min (88 atoms, 100 k-points) on 16 vCPUs, summing to 23 min.", "r²SCAN relaxation, 5 runs (spin-polarised): from 12 s (22 atoms, 4×4×4 k-mesh, 5 steps) to 6.4 min (88 atoms, 3×3×3 k-mesh, 7 steps) on 16 vCPUs (AMD EPYC), summing to 9.3 min.", "r²SCAN single point with band energies, 3 runs (44 atoms, 72 k-points, spin-polarised): from 39 s (bands at 7 k-points) to 97 s (bands at 49 k-points) on 16 vCPUs (AMD EPYC), summing to 3.7 min.", "The learned potential PET-OMat, relaxations of the shaken end members, with the choice of their supercell (88 atoms): 30 s on 4 vCPUs (Intel Xeon).", "icet and the learned potential PET-OMat, search for a special quasirandom structure, and its relaxation to start DFT from (88 atoms): 32 s on 4 vCPUs (Intel Xeon).", "Together these used 12 vCPU-hours.", "Its runs, timed or not, include those on its pure end members."]}}